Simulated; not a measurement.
{"formula": "CaYCuSeS2", "space_group": "Cmcm", "property": "Seebeck coefficient against doping and temperature", "of": {"carriers": "holes"}, "method": {"name": "Boltzmann equation at a constant relaxation time, on r²SCAN's bands with spin–orbit coupling", "program": "The DFT code and BoltzTraP2 26.3.1", "known_error": "In our only tests with gaps over 1 eV in r²SCAN, on three oxides and TiCoSb, whose gaps reach 2.2 eV, it fell short of all 14 measured coefficients, typically by a third. Our checks add no k-points between the lines that a note describes, so a value can occasionally be off by several times what they show, above all where many bands cross near an edge, as in a supercell."}, "notes": ["Each mass is that of one parabolic band with as many holes and the same conductivity or Seebeck coefficient.", "The values without an axis are for grains of all orientations side by side.", "While one sign of carrier conducts, the coefficient depends on how the relaxation time changes with energy, and not on its length. The second set of values has scattering in proportion to the density of states, which in doped crystals missed measurements by more, nearly always falling short, and sometimes had the wrong sign.", "The highest power factor is sought among the dopings of 10¹⁷ to 10²¹ per cm³ that give the coefficient the carriers' own sign, and leave the Fermi level within 0.5 eV of the gap.", "Doping only moves the Fermi level in the static crystal's bands, which is crude at 10²¹ per cm³. Phonon drag and polarons are left out, and whether the crystal can be so doped or so heated isn't calculated.", "The remaining notes are on the crystal's structure and ground state.", "r²SCAN puts Cu's and Ag's filled d levels too high, so such a compound's gap is typically 0.6 to 1.1 eV too narrow, and can close."], "structure": {"cell": {"a": 3.881, "b": 12.866, "c": 10.539}, "sites": [["Ca", "4c", 0, 0.2316, 0.25], ["Y", "4a", 0, 0, 0], ["Cu", "4c", 0, 0.5242, 0.25], ["Se", "4c", 0, 0.9058, 0.25], ["S", "8f", 0, 0.3651, 0.5788]], "relaxed_in": "r²SCAN", "starting_structure": "a calculated one from the Open Quantum Materials Database"}, "values": {"net_doping_per_cm3": [1e+18, 1e+19, 1e+20, 1e+21], "seebeck_coefficient_microvolt_per_K": {"300 K": [582, 387, 209, 72], "600 K": [689, 491, 297, 117], "900 K": [733, 537, 340, 150]}, "seebeck_coefficient_with_scattering_by_density_of_states_microvolt_per_K": {"300 K": [489, 295, 129, 52], "600 K": [617, 419, 232, 83], "900 K": [670, 480, 285, 108]}, "seebeck_coefficient_by_axis_microvolt_per_K": {"a": {"300 K": [581, 385, 206, 68], "600 K": [686, 488, 293, 117], "900 K": [732, 537, 340, 152]}, "b": {"300 K": [556, 360, 187, 74], "600 K": [696, 498, 308, 162], "900 K": [777, 588, 393, 221]}, "c": {"300 K": [588, 392, 215, 77], "600 K": [693, 495, 300, null], "900 K": [730, 533, 335, 138]}}, "conductivity_over_relaxation_time_1e18_per_ohm_m_s": {"300 K": [0.024, 0.24, 2.3, 20], "600 K": [0.021, 0.21, 2.1, 19], "900 K": [0.019, 0.19, 1.9, 17]}, "conductivity_over_relaxation_time_by_axis_1e18_per_ohm_m_s": {"a": {"300 K": [0.042, 0.42, 4.0, 34], "600 K": [0.036, 0.36, 3.5, 31], "900 K": [0.032, 0.32, 3.1, 28]}, "b": {"300 K": [0.0026, 0.026, 0.22, 1.7], "600 K": [0.002, 0.02, 0.2, 1.9], "900 K": [0.0021, 0.021, 0.21, 2.2]}, "c": {"300 K": [0.028, 0.28, 2.7, 26], "600 K": [0.026, 0.26, 2.5, 24], "900 K": [0.023, 0.23, 2.3, 21]}}, "undoped_seebeck_coefficient_microvolt_per_K": {"900 K": -248}, "undoped_seebeck_coefficient_with_scattering_by_density_of_states_microvolt_per_K": {"900 K": -660}, "undoped_seebeck_coefficient_by_axis_microvolt_per_K": {"a": {"900 K": -321}, "b": {"900 K": -695}, "c": {"900 K": 95}}, "undoped_conductivity_over_relaxation_time_1e18_per_ohm_m_s": {"900 K": 0.0013}, "undoped_conductivity_over_relaxation_time_by_axis_1e18_per_ohm_m_s": {"a": {"900 K": 0.0024}, "b": {"900 K": 0.00041}, "c": {"900 K": 0.0011}}, "undoped_carriers_of_each_sign_per_cm3": {"900 K": 2.4e+16}, "fermi_level_below_the_valence_band_top_eV": {"300 K": [-0.1, -0.04, 0.03, 0.15], "600 K": [-0.28, -0.16, -0.03, 0.14], "900 K": [-0.47, -0.29, -0.11, 0.11]}, "conductivity_mass_in_electron_masses": {"300 K": [1.2, 1.2, 1.2, 1.4], "600 K": [1.3, 1.3, 1.3, 1.5], "900 K": [1.5, 1.5, 1.5, 1.7]}, "seebeck_mass_in_electron_masses": {"300 K": [2.0, 2.0, 2.2, 2.5], "600 K": [2.3, 2.3, 2.3, 2.2], "900 K": [2.2, 2.2, 2.2, 2.0]}, "highest_power_factor_over_relaxation_time_1e10_W_per_m_K2_s": {"300 K": 13, "600 K": 29, "900 K": 39}, "doping_at_that_power_factor_per_cm3": {"300 K": 4e+20, "600 K": 6e+20, "900 K": 7e+20}, "seebeck_coefficient_at_that_power_factor_microvolt_per_K": {"300 K": 122, "600 K": 160, "900 K": 174}, "gap_of_these_bands_eV": 1.43}, "ground_state": {"method": "r²SCAN", "program": "dft", "energy_above_hull_meV_per_atom": 11, "magnetic_order": "none"}, "notes_on_the_results": {"notes": ["The bands have a gap of 1.43 eV, against a gap of 1.46 eV without spin–orbit coupling.", "Within 0.3 eV of their top, the valence bands have maxima at Γ (one valley), at Γ (one valley, 0.06 eV lower) and at Γ (one valley, 0.29 eV lower).", "The sums count the calculated bands' states within 1.2 eV of the band edges, with BoltzTraP2's limit on the Fermi function's argument (fd._FD_XMAX) set to 60. For the second set, our script finds the mean squared velocity at each energy in bins of 0.005 meV, on up to eight randomly shifted k-meshes.", "BoltzTraP2 interpolated the bands from 203 k-points that symmetry leaves distinct, and misses further points near the edges by about 2 meV. The crystal's lattice planes lie up to 10.5 Å apart, so each k-point near a band edge was put on a line of 12 across the zone, at right angles to those planes. As a check, the sums were repeated with lines of half as many, and with a Fourier series that is smoother from one line to the next, each time with other random shifts. That changes the given tables of Seebeck coefficients and conductivities by 5% or less, with a coefficient's size taken as at least 86 μV/K and at most 500. Any that it changes by over 5%, or doesn't give, is null, as is an axis's coefficient wherever its conductivity is. So is any mass or power factor that rests on one, or itself changes by over 10%, or whose best doping isn't settled.", "The undoped values hang on the gap, and the coefficient above all on the assumption that electrons and holes have the same relaxation time. At 900 K they hold only for a perfect crystal, since a real one's defects can outnumber so few carriers. At 300 and 600 K so few carriers cross the gap that they aren't given."]}, "run_times": {"this_property": ["r²SCAN+SOC single point with band energies, 2 runs (12 atoms, 48 k-points): 26 s (bands at 63 k-points) and 63 s (bands at 40 k-points) on 16 vCPUs.", "r²SCAN+SOC single point with band energies (12 atoms, 48 k-points, bands at 134 k-points): 2.4 min on 16 vCPUs (Intel Xeon).", "BoltzTraP2, band interpolation and Boltzmann transport, 3 runs (12 atoms, 9 bands): from 9 s to 10 s (both of those: 203 irreducible k-points) on 4 vCPUs (AMD EPYC), summing to 28 s.", "BoltzTraP2, band interpolation and search for valleys (12 atoms, 9 bands, 75 irreducible k-points): 2 s on 4 vCPUs (Intel Xeon).", "Together these used 64 vCPU-minutes."]}}